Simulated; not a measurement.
{"formula": "Ni2Pd3Pt3", "space_group": "Immm", "property": "plasma frequency and Fermi velocity", "method": {"name": "r²SCAN", "program": "The DFT code and BoltzTraP2 26.3.1", "known_error": "In our tests on 28 metals, its plasma frequencies missed the measured ones by 13% in the median and were mostly too high, most of all in the magnets Fe and FeSn, at 1.7 and 2.6 times the measured."}, "notes": ["BoltzTraP2 interpolated the bands from 6084 irreducible k-points. The sums over the Fermi surface are at 300 K, without spin–orbit coupling. The plasma frequency is Drude's, unscreened. All electrons are taken to have one mean free path λ, which isn't calculated. Correlations that make electrons heavier are left out.", "These are the figures of the magnetic order that is given, and can change much with that order.", "The remaining notes are on the crystal's structure and ground state.", "r²SCAN can give a metal moments that are too large, or that the real one lacks, and can choose the wrong order."], "structure": {"cell": {"a": 3.876, "b": 3.887, "c": 14.938}, "sites": [["Ni", "4i", 0, 0, 0.2501], ["Pd", "2a", 0, 0, 0], ["Pd", "4j", 0.5, 0, 0.1353], ["Pt", "2c", 0.5, 0.5, 0], ["Pt", "4j", 0.5, 0, 0.3636]], "relaxed_in": "r²SCAN", "starting_structure": "a calculated one from the Alexandria database"}, "values": {"plasma_frequency_eV": 6.21, "rms_fermi_velocity_1e5_m_per_s": 5.26, "resistivity_times_mean_free_path_1e-16_ohm_m2": 7.68, "lowest_plasma_frequency_eV": 5.81, "highest_plasma_frequency_eV": 6.53, "resistivity_times_mean_free_path_along_best_axis_1e-16_ohm_m2": 7.0, "resistivity_times_mean_free_path_along_worst_axis_1e-16_ohm_m2": 8.88, "spin_polarisation_of_current_percent": 13}, "ground_state": {"method": "r²SCAN", "program": "dft", "energy_above_hull_meV_per_atom": 22, "magnetic_order": "ferromagnetic"}, "notes_on_the_results": {"notes": ["The plasma frequency is 6.53 eV along a, 6.28 along b and 5.81 along c, with a root mean square of 6.21.", "The resistivity times λ is 7.00 × 10⁻¹⁶ Ω m² along a, 7.39 along b and 8.88 along c, with a harmonic mean of 7.68.", "The mean plasma frequency is 4.68 eV for the majority spin and 4.09 eV for the minority spin, which add in squares. In these sums the two spins have 0.21 and 0.54 states per eV and atom, with root-mean-square velocities of 7.52 and 4.07 × 10⁵ m/s. With one relaxation time, the current's spin polarisation is 13%, in favour of the majority spin."]}, "run_times": {"this_property": ["r²SCAN single point with band energies, 26 runs (8 atoms, 800 k-points, spin-polarised): from 19 s (bands at 394 k-points) to 36 s (bands at 320 k-points) on 16 vCPUs (AMD EPYC), summing to 11 min.", "BoltzTraP2, band interpolation and Boltzmann transport, 4 runs (8 atoms, 23 bands): from 22 s (130 irreducible k-points) to 60 s (1,972 irreducible k-points) on 4 vCPUs (AMD EPYC), summing to 2.5 min.", "BoltzTraP2, band interpolation and Boltzmann transport (8 atoms, 23 bands, 6,084 irreducible k-points): 2.8 min on 32 vCPUs (AMD EPYC).", "Together these used 4.6 vCPU-hours."]}}